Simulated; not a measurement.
{"formula": "TaSeO5", "space_group": "P1", "property": "large polarons", "method": {"name": "r²SCAN, by Fröhlich's model and Feynman's solution of it, from the band masses, the Born charges and the vibrations at Γ", "program": "dft", "known_error": "In our tests on six simple semiconductors and halides, the electrons' coupling lay within 20% of the value that follows from measurements in five (listed by Devreese, arXiv:cond-mat/0004497) and was half of it in CuCl (whose measured phonon we took from memory), and holes, edges of d or f bands and compounds of Pb, Bi or Po weren't tested."}, "notes": ["Spin–orbit coupling is left out. Where an edge is made of the levels of Ta or Se, other than s levels, it can change that carrier's mass severalfold, and the other values change with the mass.", "Masses are in electron masses, at the polar phonons' energy from each band edge, and α is the Fröhlich coupling. The model leaves out short-range forces, which can trap a carrier whatever its α.", "Here k is in the reciprocal vectors of the cell that is given.", "The remaining notes are on the crystal's structure and ground state.", "In a wide-gap oxide of Ti, V, Nb, Ta, Mo or W, the gap in r²SCAN is typically 0 to 15% below the measured edge of absorption, by our tests."], "structure": {"cell": {"a": 5.283, "b": 6.853, "c": 7.199, "alpha": 104.32, "beta": 111.78, "gamma": 104.52}, "sites": [["Ta", "1a", 0, 0, 0], ["Ta", "1a", 0.4033, 0.5065, 0.5097], ["Se", "1a", 0.4036, 0.1203, 0.7352], ["Se", "1a", 0.5758, 0.8408, 0.2468], ["O", "1a", 0.1109, 0.5727, 0.5155], ["O", "1a", 0.2239, 0.1607, 0.8874], ["O", "1a", 0.229, 0.2152, 0.2868], ["O", "1a", 0.272, 0.833, 0.0527], ["O", "1a", 0.5104, 0.3721, 0.7348], ["O", "1a", 0.4649, 0.6073, 0.276], ["O", "1a", 0.7304, 0.053, 0.4652], ["O", "1a", 0.7217, 0.1501, 0.9455], ["O", "1a", 0.7427, 0.7656, 0.7288], ["O", "1a", 0.789, 0.8129, 0.1313]], "relaxed_in": "r²SCAN", "starting_structure": "a calculated one from the Alexandria database"}, "values": {"electron_frohlich_coupling": 3.78, "electron_polaron_binding_meV": 254, "electron_polaron_mass_m_e": 3.4, "hole_frohlich_coupling": null, "hole_polaron_binding_meV": null, "hole_polaron_mass_m_e": null, "mean_longitudinal_polar_phonon_meV": 63}, "ground_state": {"method": "r²SCAN", "program": "dft", "energy_above_hull_meV_per_atom": 88, "magnetic_order": "none"}, "notes_on_the_results": {"notes": ["ε∞ is 3.53 and ε₀ is 14.4, and 1/ε∞ − 1/ε₀, as a mean over directions, is 0.213. The longitudinal polar modes that screen most lie between 22 and 117 meV. One mean stands for them only roughly.", "Electrons, at a point near k = (0.01, 0.19, −0.37): the conductivity mass is 1.3, and α uses ⟨√m⟩² = 1.3. Summed over the polar modes, α is 3.78, and with a mean phonon of 63 meV the length √(ħ/2mω) is 6.8 Å. The polaron is bound by 254 meV, and its mass is 3.4. With the band's anisotropy, the coupling adds to the polaron's mass, to first order, as α = 4.40 would in a round band. By direction and band, the masses run from about 0.64 to 2.9 or more, so one mass stands for them only roughly.", "Holes, at the zone-boundary point k = (0.5, 0, −0.5): the conductivity mass is 7.7, and α uses ⟨√m⟩² = 6.6. Summed over the polar modes, α is 8.48, and with a mean phonon of 64 meV the length √(ħ/2mω) is 3.0 Å. The polaron is bound by 672 meV, and its mass is 510. With the band's anisotropy, the coupling adds to the polaron's mass, to first order, as α = 10.69 would in a round band. By direction and band, the masses run from about 2.5 to 30 or more, so one mass stands for them only roughly. The polaron's binding and mass are unsure, since so strongly coupled a carrier may well trap itself and hop, which a large polaron's model doesn't describe. Many carriers would lie further from the edge than the band was followed, so the conductivity mass and the polaron's mass are rough. None of these numbers for the holes counts as a value, since in some directions their band turns back short of the energy at which its mass is fitted, so that the fitted masses jump from one direction to the next, and since in r²SCAN another valley at a point near k = (−0.44, 0.15, 0.66), or a flat stretch of the band, lies within 0.05 eV of their edge, and the model leaves that out.", "Each band within 0.12 eV of an edge is calculated out to 0.4 Å⁻¹ from it, and interpolated smoothly between the calculated directions. The conductivity mass is from the carriers' mean squared speed in those bands, by Boltzmann's weights. Their kT is set to two fifths of the phonons' energy, so that a parabolic band's current would be carried at that energy.", "For the coupling and the range of masses, a band is taken as a parabola in each direction, which understates α and the polaron's mass where it flattens further out. Where it doesn't reach the phonons' energy, the parabola is fitted where it comes nearest to that, and is rough. In the coupling, a split-off band counts by its Boltzmann factor at 300 K, or is left out if it's over 0.04 eV away and flat in some direction. A polaron's mass is the conductivity mass times the factor that Feynman's whole solution gives for the ellipsoid that best fits its band."]}, "run_times": {"this_property": ["r²SCAN DFPT Γ-point phonons, permittivity and Born charges with their ground state (14 atoms, 48 k-points, further k-points of its own for the field's response): 2.9 min on 4 vCPUs (Intel Xeon Platinum 8488C).", "r²SCAN single point with band energies, 2 runs (14 atoms, 48 k-points): 16 s (bands at 189 k-points) and 36 s (bands at 393 k-points) on 16 vCPUs (Intel Xeon).", "r²SCAN single point with band energies, 4 runs (14 atoms, 48 k-points): from 25 s (bands at 1 k-point) to 38 s (bands at 30 k-points) on 4 vCPUs (Intel Xeon), summing to 2.2 min.", "Together these used 34 vCPU-minutes."]}}